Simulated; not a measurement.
{"formula": "Ca3Pd8Pt", "space_group": "R-3m", "property": "relaxed structure and formation energy", "method": {"name": "r²SCAN", "program": "dft", "known_error": "On alloys and other crystals with few anions or none in our tests, it missed measured formation enthalpies by 0.05 eV per atom and volumes by 1.5% on average. Its competing phases and elements may have used any of our builds. Put on one zero, their energies agreed within 0.13 meV per atom in nine of ten, but about one magnetic run in fifty ended in another state."}, "notes": ["A learned potential took the relaxation's first steps, and DFT finished it. No distortion of lower symmetry was looked for, except any that an order of spins or orbitals brings, so the crystal may be unstable against one.", "The values with spin–orbit coupling rest on a further run, with no atom moved. All the others leave it out.", "The hull is built from a list of measured and predicted phases of these elements, in the same method. Most of those were relaxed by a learned potential and then loosely by DFT, which in a few left the potential's cell as it was.", "In our tests the cohesive energies of 22 transition metals missed by 0.4 eV per atom on average, and a compound carries its elements' errors in proportion.", "The states at the Fermi level are averaged over about 0.1 eV.", "A label such as Ca1 counts that element's sites, in the structure's order.", "The formation energy is relative to fcc Ca, fcc Pd (ferromagnetic in r²SCAN, unlike the real metal; the moments lower that metal by about 10 meV per Pd atom) and fcc Pt.", "Our list of phases has no other structure of this formula, so none was compared."], "structure": {"cell": {"a": 5.34, "c": 26.62}, "sites": [["Ca", "3a", 0, 0, 0], ["Ca", "6c", 0, 0, 0.1404], ["Pd", "6c", 0, 0, 0.3326], ["Pd", "18h", 0.1657, 0.8343, 0.2487], ["Pt", "3b", 0, 0, 0.5]], "relaxed_in": "r²SCAN", "before_relaxation": {"source": "a calculated one from the Open Quantum Materials Database", "space_group": "R-3m", "cell": {"a": 5.377, "c": 26.747}, "sites": [["Ca", "3a", 0, 0, 0], ["Ca", "6c", 0, 0, 0.1407], ["Pd", "6c", 0, 0, 0.3327], ["Pd", "18h", 0.1657, 0.8343, 0.2486], ["Pt", "3b", 0, 0, 0.5]]}}, "values": {"formation_energy_eV_per_atom": -0.614, "energy_above_hull_meV_per_atom": 0, "cohesive_energy_eV_per_atom": 4.34, "band_gap_eV": 0.0, "states_at_fermi_level_per_eV_per_atom": 0.68, "unenhanced_sommerfeld_coefficient_mJ_per_K2_per_mol_of_atoms": 1.6, "density_g_per_cm3": 8.84, "volume_Å3_per_atom": 18.26, "magnetic_order": "none", "formation_energy_with_spin_orbit_eV_per_atom": -0.607, "band_gap_with_spin_orbit_eV": 0.0, "states_at_fermi_level_with_spin_orbit_per_eV_per_atom": 0.67, "dimensions_of_bonding": 3, "is_polar": false, "nearest_neighbours_Å": {"Pd–Pd": 2.65, "Pd–Pt": 2.68, "Ca–Pd": 3.06}, "neighbours": {"Ca1": "18 Pd (6 at 3.08 and 12 at 3.49 Å) and 2 Ca at 3.74 Å", "Ca2": "9 Pd (6 at 3.06 and 3 at 3.27 Å), 3 Pt at 3.16 Å and 4 Ca (3 at 3.39 and 1 at 3.74 Å)", "Pd1": "9 Pd (3 at 2.71, 3 at 2.75 and 3 at 3.08 Å) and 3 Ca at 3.08 Å", "Pd2": "6 Pd at 2.65 to 2.75 Å, 1 Pt at 2.68 Å and 5 Ca (2 at 3.06, 1 at 3.27 and 2 at 3.49 Å) [icosahedron]", "Pt": "6 Pd at 2.68 Å and 6 Ca at 3.16 Å [icosahedron]"}, "lowest_mixture_of_other_formulas": [{"formula": "CaPd3", "space_group": "R-3m", "share_of_atoms": 0.857, "formation_energy_eV_per_atom": -0.571, "structure_is_by_analogy": true}, {"formula": "Ca3Pd2Pt7", "space_group": "R-3m", "share_of_atoms": 0.143, "formation_energy_eV_per_atom": -0.821, "structure_is_from": "OQMD"}], "energy_above_that_mixture_meV_per_atom": -7}, "notes_on_the_results": {"notes": ["The relaxed crystal is itself among the listed phases, one from OQMD.", "No lower state came from starting with parallel or opposed spins."]}, "run_times": {"relaxation_and_ground_state": ["The learned potential PET-MAD, first guess at the structure, which DFT may not use (12 atoms): 10 s on 4 vCPUs (Intel Xeon).", "r²SCAN single point, 9 runs (12 atoms): from 13 s (49 k-points, spin-polarised) to 41 s (196 k-points, spin-polarised, light settings) on 4 vCPUs, summing to 3.6 min.", "r²SCAN single point, 2 runs (12 atoms, 196 k-points, spin-polarised, light settings): 19 to 34 s each on 16 vCPUs (AMD EPYC).", "r²SCAN relaxation, 2 runs (12 atoms): 8 s (196 k-points, 5 steps) and 14 s (500 k-points, 4 steps) on 16 vCPUs (AMD EPYC).", "r²SCAN single point with band energies (12 atoms, 242 k-points, bands at 98 k-points): 14 s on 16 vCPUs (AMD EPYC).", "r²SCAN single point with density of states (12 atoms, 108 k-points, 864-point k-mesh for the density of states): 12 s on 16 vCPUs (AMD EPYC).", "r²SCAN+SOC single point with density of states (12 atoms, 108 k-points, 864-point k-mesh for the density of states): 35 s on 16 vCPUs (AMD EPYC).", "Together these used 51 vCPU-minutes."]}}